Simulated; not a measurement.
{"material": "Hf0.5Zr0.5O2 with Gd on 3.12% of the cation sites, Ga on 3.12% of the cation sites and compensating vacancies on 1.56% of the O sites, stress-free", "wanted": "its permittivity, stiffness and piezoelectric constants", "series": ["Hf0.5Zr0.5O2 with 1 X on cation sites, 1 Ga on cation sites and 1 anion vacancy, in a cell of 32 formula units, stress-free: the element X changes", "Fluorite oxides with 1 Gd on cation sites, 1 Ga on cation sites and 1 anion vacancy, in a cell of 32 formula units, stress-free: the host changes", "Hf0.5Zr0.5O2 with n Gd on cation sites, n Ga on cation sites and n anion vacancies, in a cell of 32 formula units, stress-free: the number n changes"], "method": "Plane-wave PAW DFT in our DFT code, at 0 K, in a neutral periodic cell of 32 formula units, Hf15Zr15GdGaO63, with a smooth cutoff centred at 570 eV (510 in HSE06). Structures were searched with the learned potential PET-MAD, and relaxed on the forces of r²SCAN+rVV10. The cations are in one fixed quasi-random arrangement. Vacancies and guest anions are on the lowest sites that a search of each stress-free phase found. The search for the tetragonal phase leans against forms in which Hf and Zr lose their eighth bond, so such a form can lie lower. The cell's edges are relaxed and its angles held, but for the monoclinic one. The 4f shell of Gd is held in the core. Values in r²SCAN, PBEsol, LDA and HSE06 are each relaxed again in that functional, on its own lattice. Gaps are between the last filled and the first empty level on four k-points that include Γ, after a search for lower electronic states. Optical permittivities and Born charges are by perturbation theory, on k-points that our DFT code refines. The ions' harmonic response, the stiffness and the Berry phases are by finite differences on the k-point (¼, ¼, ¼), and in HSE06 on those four points.", "definitions": "Permittivities are relative and at fixed strain, stiffnesses are at fixed field, and piezoelectric constants are the proper ones. All are those of one domain, with no part from moving walls, hopping defects or a change of phase. Axes 1, 2 and 3 are x, y and z, which lie along or near each cell's a, b and c. In the polar phase a is the long axis, and c points along the polarisation as counted from the fluorite structure. The tetragonal phase has a cell like the fluorite's, and its fourfold axis is that of its largest shift, which is usually a. d33f is along c, with the plane across it clamped. A mean is a third of the trace. The effective polar frequency is that at which one vibration with all the Born charges' strength would give the ions' part of the permittivity. The shifts are means along axis 3, for a field or a strain along it, and linearity is tested only there. Coordinations are Hoppe's effective ones.", "known_errors": ["Mean errors of r²SCAN+rVV10 against measurements at room temperature, with marks that were set beforehand: monoclinic and polar fluorites' static permittivity, 17% on 4 values (mark 25%); bulk yttria-stabilised zirconia's static permittivity, 21% on 4 values (mark 20%) and 44% on 1 change with doping, which misses; doped tetragonal and cubic films' static permittivity, 41% on 6 values (mark 25%), which misses; yttria-stabilised zirconia's optical permittivity, 9% on 1 value (mark 10%).", "For HfO2 and its alloys alone, the sizes were off by these amounts: static permittivity −31 to +145% (8 values).", "For ZrO2 and its alloys alone, the sizes were off by these amounts: static permittivity −11 to +27% (6 values); optical permittivity +9% (1 value).", "Laboratories differ by up to about half on these permittivities. Stiffnesses, piezoelectric constants, strained films and uncompensated vacancies weren't checked against measurements.", "Against denser k-meshes, in one or two doped cells, the semilocal permittivities, stiffnesses and e33 moved by 0.2% at most, and the shears' e by under 2%, but the one k-point splits tetragonal HfO2's two equal principal values by up to 6%.", "In 16 polar cells VASP, along our DFT code's patterns of shifts, differed on average by 2.9% in the ions' part of ε33, 3.7% in e33 and 0.6% in C33.", "In 3 doped hafnias, the standard deviation between two or three quasi-random arrangements was 0 to 2% in the monoclinic phase's mean static permittivity, 1 to 5% in the polar one's, 18 to 39% in the tetragonal one's and 7 to 43% in e33.", "In 5 doped zirconias, the standard deviation between two or three quasi-random arrangements was 0 to 1% in the monoclinic phase's mean static permittivity, 1 to 10% in the polar one's, 2 to 7% in the tetragonal one's and 3 to 32% in e33."], "doubts": ["Some of these results are doubtful; see the notes after them."], "phases": {"polar orthorhombic (Pca2₁)": {"mean_static_permittivity": {"r²SCAN+rVV10": 24.0, "r²SCAN": 24.6, "PBEsol": 25.2, "LDA": 24.1, "HSE06": 23.6}, "static_permittivity_11_22_33": {"r²SCAN+rVV10": [20.4, 24.9, 26.7], "r²SCAN": [20.8, 25.8, 27.2], "PBEsol": [21.6, 26.6, 27.4], "LDA": [20.6, 25.3, 26.5], "HSE06": [20.0, 24.6, 26.1]}, "mean_optical_permittivity": {"r²SCAN+rVV10": 4.84, "r²SCAN": 4.81, "PBEsol": 5.26, "LDA": 5.27, "HSE06": 4.5}, "e33_C_per_m2": {"r²SCAN+rVV10": -1.27, "r²SCAN": -1.14, "PBEsol": -1.19, "LDA": -1.29, "HSE06": -1.09}, "e31_C_per_m2": {"r²SCAN+rVV10": -1.21, "r²SCAN": -1.57, "PBEsol": -1.18, "LDA": -0.57, "HSE06": -1.64}, "e32_C_per_m2": {"r²SCAN+rVV10": -1.47, "r²SCAN": -1.47, "PBEsol": -1.38, "LDA": -1.33, "HSE06": -1.38}, "e15_C_per_m2": {"r²SCAN+rVV10": -0.12, "r²SCAN": -0.2, "PBEsol": -0.14, "LDA": 0.0, "HSE06": -0.22}, "e24_C_per_m2": {"r²SCAN+rVV10": 0.78, "r²SCAN": 0.75, "PBEsol": 0.79, "LDA": 0.89, "HSE06": 0.64}, "d33_pm_per_V": {"r²SCAN+rVV10": -1.9, "r²SCAN": -1.3, "PBEsol": -1.8, "LDA": -2.5, "HSE06": -1.2}, "d31_pm_per_V": {"r²SCAN+rVV10": -1.6, "r²SCAN": -3.3, "PBEsol": -1.7, "LDA": 0.9, "HSE06": -3.8}, "d32_pm_per_V": {"r²SCAN+rVV10": -2.5, "r²SCAN": -2.2, "PBEsol": -2.4, "LDA": -2.9, "HSE06": -1.8}, "d15_pm_per_V": {"r²SCAN+rVV10": -1.5, "r²SCAN": -2.8, "PBEsol": -1.8, "LDA": 0.2, "HSE06": -3.1}, "d24_pm_per_V": {"r²SCAN+rVV10": 10.4, "r²SCAN": 10.0, "PBEsol": 11.0, "LDA": 12.4, "HSE06": 8.2}, "d33f_pm_per_V": {"r²SCAN+rVV10": -3.22, "r²SCAN": -2.9, "PBEsol": -3.15, "LDA": -3.26, "HSE06": -2.72}, "C11_C22_C33_GPa": {"r²SCAN+rVV10": [354, 396, 391], "r²SCAN": [334, 393, 390], "PBEsol": [345, 380, 375], "LDA": [373, 402, 393], "HSE06": [331, 402, 399]}, "C23_C13_C12_GPa": {"r²SCAN+rVV10": [133, 112, 149], "r²SCAN": [131, 103, 137], "PBEsol": [130, 112, 145], "LDA": [141, 128, 166], "HSE06": [132, 99, 134]}, "C44_C55_C66_GPa": {"r²SCAN+rVV10": [79, 77, 116], "r²SCAN": [78, 72, 112], "PBEsol": [74, 73, 111], "LDA": [77, 79, 119], "HSE06": [82, 71, 112]}, "Hill_bulk_and_shear_moduli_GPa": {"r²SCAN+rVV10": [213, 101], "r²SCAN": [205, 98], "PBEsol": [208, 96], "LDA": [226, 100], "HSE06": [205, 100]}, "gap_eV": {"r²SCAN+rVV10": 3.99, "r²SCAN": 4.02, "PBEsol": 3.55, "LDA": 3.56, "HSE06": 5.16}, "lattice_constants_A": {"r²SCAN+rVV10": [5.246, 5.05, 5.079], "r²SCAN": [5.264, 5.061, 5.093], "PBEsol": [5.239, 5.044, 5.072], "LDA": [5.191, 5.007, 5.03], "HSE06": [5.256, 5.055, 5.087]}, "what_explains_them_in_r²SCAN+rVV10": {"volume_per_cation_site_A3": 33.64, "density_g_per_cm3": 8.146, "by_element": {"Gd": {"coordination": 6.8, "bond_A": 2.29, "bader_charge_e": 2.21, "mean_born_charge_e": 4.04, "shift_against_O_pm_per_MV_per_cm": 1.17, "shift_against_O_pm_per_percent_of_strain": -1.72}, "Hf": {"coordination": 6.7, "bond_A": 2.132, "bader_charge_e": 2.73, "mean_born_charge_e": 5.23, "shift_against_O_pm_per_MV_per_cm": 0.84, "shift_against_O_pm_per_percent_of_strain": -0.98}, "Zr": {"coordination": 6.6, "bond_A": 2.14, "bader_charge_e": 2.68, "mean_born_charge_e": 5.29, "shift_against_O_pm_per_MV_per_cm": 0.97, "shift_against_O_pm_per_percent_of_strain": -0.85}, "Ga": {"coordination": 4.4, "bond_A": 1.941, "bader_charge_e": 1.99, "mean_born_charge_e": 3.44, "shift_against_O_pm_per_MV_per_cm": 1.09, "shift_against_O_pm_per_percent_of_strain": -2.23}, "O": {"coordination": 3.4, "bond_A": 2.132, "bader_charge_e": -1.36, "mean_born_charge_e": -2.62}}, "largest_shear_stress_that_the_held_shape_leaves_GPa": 0.3, "anions'_mean_polar_shift_A": 0.262, "vacancies'_and_guest_anions'_sites": [{"what": "anion vacancy", "bonded_sites": ["Ga", "Zr", "Zr"], "nearest_dopant_A": 2.1}], "effective_polar_frequency_per_cm": 295, "ions'_part_of_the_permittivity_33": {"linear": 21.9, "between fields of ±1 MV/cm": 21.9}, "with_the_ions_clamped": {"e33_C_per_m2": 0.6, "C33_GPa": 439}, "ions'_part_of_e33_C_per_m2": {"linear": -1.87, "between strains of ±0.5%": -1.87}}}, "tetragonal (P4₂/nmc)": {"mean_static_permittivity": {"r²SCAN+rVV10": 47.0, "r²SCAN": 43.5, "PBEsol": 51.2, "LDA": 41.5, "HSE06": 48.3}, "static_permittivity's_principal_values": {"r²SCAN+rVV10": [18.9, 43.9, 78.0], "r²SCAN": [19.4, 42.3, 68.9], "PBEsol": [20.3, 46.8, 86.4], "LDA": [20.4, 50.3, 53.7], "HSE06": [19.2, 41.9, 83.9]}, "mean_optical_permittivity": {"r²SCAN+rVV10": 4.85, "r²SCAN": 4.82, "PBEsol": 5.28, "LDA": 5.32, "HSE06": 4.51}, "Hill_bulk_and_shear_moduli_GPa": {"r²SCAN+rVV10": [177, 56]}, "gap_eV": {"r²SCAN+rVV10": 4.56, "r²SCAN": 4.59, "PBEsol": 4.09, "LDA": 4.1, "HSE06": 5.76}, "lattice_constants_A": {"r²SCAN+rVV10": [5.188, 5.078, 5.078], "r²SCAN": [5.214, 5.09, 5.093], "PBEsol": [5.174, 5.072, 5.071], "LDA": [5.103, 5.029, 5.025], "HSE06": [5.198, 5.082, 5.085]}, "share_of_Hf_and_Zr_with_eight_bonds_of_those_that_vacancies_allow": {"r²SCAN+rVV10": 0.76, "r²SCAN": 0.61, "PBEsol": 0.76, "LDA": 0.99, "HSE06": 0.69}, "what_explains_them_in_r²SCAN+rVV10": {"volume_per_cation_site_A3": 33.44, "density_g_per_cm3": 8.194, "by_element": {"Gd": {"coordination": 7.8, "bond_A": 2.348, "bader_charge_e": 2.22, "mean_born_charge_e": 4.04, "shift_against_O_pm_per_MV_per_cm": 2.14}, "Hf": {"coordination": 6.5, "bond_A": 2.132, "bader_charge_e": 2.73, "mean_born_charge_e": 5.26, "shift_against_O_pm_per_MV_per_cm": 2.63}, "Zr": {"coordination": 6.5, "bond_A": 2.142, "bader_charge_e": 2.69, "mean_born_charge_e": 5.34, "shift_against_O_pm_per_MV_per_cm": 2.45}, "Ga": {"coordination": 4.0, "bond_A": 1.876, "bader_charge_e": 2.0, "mean_born_charge_e": 3.27, "shift_against_O_pm_per_MV_per_cm": 1.21}, "O": {"coordination": 3.2, "bond_A": 2.132, "bader_charge_e": -1.36, "mean_born_charge_e": -2.64}}, "largest_shear_stress_that_the_held_shape_leaves_GPa": 1.2, "anions'_mean_tetragonal_shift_along_a_b_c_A": [0.27, 0.04, 0.0], "vacancies'_and_guest_anions'_sites": [{"what": "anion vacancy", "bonded_sites": ["Hf", "Zr", "Zr", "Zr"], "nearest_dopant_A": 4.0}], "effective_polar_frequency_per_cm": 199, "ions'_part_of_the_permittivity_33": {"linear": 59.7, "between fields of ±1 MV/cm": 59.2}}}, "monoclinic (P2₁/c)": {"mean_static_permittivity": {"r²SCAN+rVV10": 18.6, "r²SCAN": 19.0, "PBEsol": 19.5, "LDA": 18.6, "HSE06": 18.2}, "static_permittivity's_principal_values": {"r²SCAN+rVV10": [15.9, 19.5, 20.5], "r²SCAN": [16.3, 19.7, 20.9], "PBEsol": [16.7, 20.3, 21.6], "LDA": [15.7, 19.4, 20.6], "HSE06": [16.0, 18.7, 20.0]}, "mean_optical_permittivity": {"r²SCAN+rVV10": 4.68, "r²SCAN": 4.64, "PBEsol": 5.06, "LDA": 5.08, "HSE06": 4.33}, "Hill_bulk_and_shear_moduli_GPa": {"r²SCAN+rVV10": [171, 90]}, "gap_eV": {"r²SCAN+rVV10": 4.12, "r²SCAN": 4.15, "PBEsol": 3.72, "LDA": 3.69, "HSE06": 5.32}, "lattice_constants_A": {"r²SCAN+rVV10": [5.285, 5.121, 5.203], "r²SCAN": [5.323, 5.145, 5.201], "PBEsol": [5.292, 5.123, 5.192], "LDA": [5.235, 5.077, 5.158], "HSE06": [5.325, 5.15, 5.185]}, "what_explains_them_in_r²SCAN+rVV10": {"angles_deg": [90.0, 90.0, 99.2], "volume_per_cation_site_A3": 34.76, "density_g_per_cm3": 7.884, "by_element": {"Gd": {"coordination": 6.8, "bond_A": 2.28, "bader_charge_e": 2.19, "mean_born_charge_e": 3.96, "shift_against_O_pm_per_MV_per_cm": 0.46}, "Hf": {"coordination": 6.7, "bond_A": 2.129, "bader_charge_e": 2.72, "mean_born_charge_e": 5.16, "shift_against_O_pm_per_MV_per_cm": 0.54}, "Zr": {"coordination": 6.6, "bond_A": 2.133, "bader_charge_e": 2.68, "mean_born_charge_e": 5.21, "shift_against_O_pm_per_MV_per_cm": 0.55}, "Ga": {"coordination": 4.6, "bond_A": 1.965, "bader_charge_e": 1.99, "mean_born_charge_e": 3.58, "shift_against_O_pm_per_MV_per_cm": 1.13}, "O": {"coordination": 3.4, "bond_A": 2.13, "bader_charge_e": -1.35, "mean_born_charge_e": -2.59}}, "largest_shear_stress_that_the_held_shape_leaves_GPa": 0.8, "vacancies'_and_guest_anions'_sites": [{"what": "anion vacancy", "bonded_sites": ["Ga", "Zr", "Zr"], "nearest_dopant_A": 2.1}], "effective_polar_frequency_per_cm": 339, "ions'_part_of_the_permittivity_33": {"linear": 14.6, "between fields of ±1 MV/cm": 14.6}}}}, "changes": {"from": "Hf0.5Zr0.5O2, stress-free", "the polar phase's mean static permittivity": {"r²SCAN+rVV10": 1.1, "r²SCAN": 1.0, "PBEsol": 1.0, "LDA": 1.4, "HSE06": 0.9, "methods_agree_on_the_sign": "yes"}, "the polar phase's e33, in C/m²": {"r²SCAN+rVV10": 0.25, "r²SCAN": 0.23, "PBEsol": 0.25, "LDA": 0.32, "HSE06": 0.26, "methods_agree_on_the_sign": "yes"}, "the polar phase's d33 with its plane clamped, in pm/V": {"r²SCAN+rVV10": 0.66, "r²SCAN": 0.58, "PBEsol": 0.67, "LDA": 0.9, "HSE06": 0.6, "methods_agree_on_the_sign": "yes"}, "the tetragonal phase's mean static permittivity": {"r²SCAN+rVV10": -13.2, "r²SCAN": -33.8, "PBEsol": -12.2, "LDA": -4.7, "HSE06": -14.6, "methods_agree_on_the_sign": "yes"}, "the monoclinic phase's mean static permittivity": {"r²SCAN+rVV10": 0.1, "r²SCAN": 0.2, "PBEsol": 0.1, "LDA": 0.1, "HSE06": 0.1, "methods_agree_on_the_sign": "too close to tell"}}, "r²SCAN+rVV10_structure_of_the_polar_phase": {"cell_A": [[10.493, 0.0, 0.0], [0.0, 10.1, 0.0], [0.0, 0.0, 10.157]], "fractional_positions": {"Gd": "0.9887 0.9933 0.9992", "Hf": "0.9829 0.9955 0.4949; 0.0137 0.7602 0.2525; 0.9811 0.4894 0.5021; 0.0119 0.2617 0.7444; 0.7382 0.7548 0.5031; 0.7339 0.2601 0.5012; 0.5192 0.7543 0.7507; 0.5167 0.7583 0.2519; 0.4827 0.4905 0.0009; 0.4846 0.4908 0.5025; 0.5136 0.2582 0.7513; 0.2669 0.9898 0.2508; 0.2335 0.7562 0.0021; 0.2372 0.7571 0.4971; 0.2335 0.2564 0.0022", "Zr": "0.0217 0.7694 0.7370; 0.9919 0.4877 0.0084; 0.0176 0.2588 0.2527; 0.7655 0.9916 0.7472; 0.7636 0.9917 0.2493; 0.7348 0.7553 0.0010; 0.7642 0.4931 0.2478; 0.7333 0.2628 0.9938; 0.4856 0.9897 0.0023; 0.4870 0.9911 0.5009; 0.5165 0.2573 0.2506; 0.2698 0.9910 0.7526; 0.2629 0.4895 0.7523; 0.2672 0.4931 0.2539; 0.2353 0.2569 0.5014", "Ga": "0.7450 0.4941 0.7423", "O": "0.8692 0.8381 0.8637; 0.8863 0.8620 0.6185; 0.8663 0.8557 0.3760; 0.8767 0.8483 0.1293; 0.8294 0.5971 0.6019; 0.9310 0.5940 0.3298; 0.8224 0.5896 0.0684; 0.8620 0.4012 0.8592; 0.8852 0.3458 0.6134; 0.8630 0.3593 0.3713; 0.8864 0.3548 0.1197; 0.9235 0.1005 0.8114; 0.8130 0.0878 0.5625; 0.9342 0.0895 0.3183; 0.8070 0.0966 0.0737; 0.6186 0.8902 0.8738; 0.6365 0.8888 0.6244; 0.6169 0.8903 0.3765; 0.6308 0.8924 0.1256; 0.6811 0.6471 0.8243; 0.5715 0.6558 0.5728; 0.6846 0.6576 0.3269; 0.5693 0.6541 0.0778; 0.6034 0.3876 0.8782; 0.6350 0.3966 0.6300; 0.6151 0.3947 0.3778; 0.6344 0.3938 0.1250; 0.6820 0.1610 0.8172; 0.5663 0.1616 0.5718; 0.6823 0.1598 0.3233; 0.5652 0.1614 0.0687; 0.3690 0.8495 0.8759; 0.3869 0.8525 0.6250; 0.3667 0.8554 0.3747; 0.3851 0.8525 0.1261; 0.4240 0.5938 0.8246; 0.3183 0.5913 0.5742; 0.4339 0.5923 0.3259; 0.3167 0.5902 0.0717; 0.3603 0.3550 0.8740; 0.3837 0.3558 0.6259; 0.3672 0.3562 0.3764; 0.3836 0.3555 0.1244; 0.4340 0.0887 0.8216; 0.3182 0.0885 0.5711; 0.4345 0.0877 0.3193; 0.3160 0.0868 0.0707; 0.1283 0.8833 0.8665; 0.1349 0.8934 0.6216; 0.1164 0.8949 0.3752; 0.1417 0.8845 0.1298; 0.1463 0.6355 0.8334; 0.0719 0.6575 0.5700; 0.1832 0.6601 0.3227; 0.0646 0.6596 0.0768; 0.1105 0.3834 0.8784; 0.1315 0.3949 0.6265; 0.1160 0.3948 0.3784; 0.1358 0.4003 0.1277; 0.1786 0.1533 0.8251; 0.0684 0.1581 0.5718; 0.1853 0.1580 0.3240; 0.0736 0.1709 0.0810"}}, "notes_on_the_results": {"doubts": ["In r²SCAN+rVV10, r²SCAN, PBEsol and HSE06 the tetragonal cell has distorted with the cell's own period, and only 61 to 76% of the Hf and Zr that could have eight bonds keep them. That can halve its permittivity. The other methods are in a less distorted form."]}, "run_times": ["one phase's search with PET-MAD, and its r²SCAN+rVV10 relaxations in our DFT code, 6 runs (95 atoms): 915 to 2,387 s each on 8 vCPUs (AMD EPYC).", "r²SCAN+rVV10 relaxations and responses to fields and strains, for 3 phases, in our DFT code (95 atoms): 3,850 s on 16 vCPUs (AMD EPYC).", "the phases relaxed again in r²SCAN, in our DFT code, with steps from PET-MAD (95 atoms): 194 s on 8 vCPUs (AMD EPYC).", "r²SCAN relaxations and responses to fields and strains, for 3 phases, in our DFT code (95 atoms): 1,256 s on 16 vCPUs (AMD EPYC).", "the phases relaxed again in PBEsol, in our DFT code, with steps from PET-MAD (95 atoms): 168 s on 8 vCPUs (AMD EPYC).", "PBEsol relaxations and responses to fields and strains, for 3 phases, in our DFT code (95 atoms): 1,486 s on 16 vCPUs (AMD EPYC).", "the phases relaxed again in LDA, in our DFT code, with steps from PET-MAD (95 atoms): 160 s on 8 vCPUs (AMD EPYC).", "LDA relaxations and responses to fields and strains, for 3 phases, in our DFT code (95 atoms): 1,298 s on 16 vCPUs (AMD EPYC).", "HSE06 relaxations and responses to fields and strains, for 3 phases, in our DFT code (95 atoms): 477 s on one H200."]}